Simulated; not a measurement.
{"subject": "Diffusion of Ni along the Σ13 (31-40)[0001] symmetric tilt boundary of Ru (hcp)", "series": ["Solutes and the host's own atoms diffusing along the Σ13 (31-40)[0001] symmetric tilt boundary of Ru (hcp), in which the moving element changes", "Diffusion of Ni along grain boundaries of Ru (hcp), in which the boundary changes", "Diffusion of Ni along the Σ13 (31-40)[0001] symmetric tilt boundary of metals, in which the host changes"], "method": "Plane-wave PAW r²SCAN, at a cutoff of 480 eV, with no spin–orbit coupling, zero-point energy, tunnelling or entropy. The periodic cell has 144 sites and one defect, 8.5 Å from its images. Its size is fixed, as are the atoms at its second boundary, 12.0 Å away. The perfect crystal's cell has 96 sites, and meshes that are about as dense. A learned potential proposed the defect's forms and the hops between them, some of several atoms at once, within about 4.5 Å of the boundary. An optimiser of ours then relaxed on r²SCAN's forces the forms that might be lowest, and the forms and saddles of the lowest routes, aiming at 0.03 eV/Å, on 5 k-points and with a Gaussian smearing of 0.25 eV. It passed by those of the host's hops that the potential, corrected by the case's DFT results, put about 0.3 eV or more under their route's top. Hops in which atoms pass from site to site in a ring round the cell were left out. Each relaxed hop was traced from end to end, in steps that move no atom by more than about 1 Å, so a short one may have no points but its ends and its top. No frequencies were calculated. Each energy is a single point on 30 k-points, with a search for lower electronic states, extrapolated from a smearing of 0.15 eV. There the program solves a few k-points and interpolates to the rest, and the search's trials take a coarser mesh. The other methods are such single points on r²SCAN's deciding structures, on 30 k-points, scaled to their own volume of Ru: PBEsol (360 eV, lengths × 0.9954) and RPBE (360 eV, lengths × 1.0116). Lengths, charges and moments are r²SCAN's. A route is a chain of hops that carries Ni on without end, at least partly along the named direction, and its migration barrier is its highest point over that defect's lowest form. A guest and its vacancy or extra atom travel together, within about half the cell's width, so routes on which they part are left out. Each activation energy counts from the lowest state in its own cell, so where the boundary binds the mover it can have a higher one than the crystal and still carry more. An activation energy adds the cost of forming that defect from the lowest state of Ni in the same cell, with the host's atoms taken from or given to the perfect crystal.", "known_errors": "In random cases without a gap, a second search, twice as hard and on another potential, changed the easiest direction's value by 0.03 eV on average (2% of the mean value), and by over 0.1 eV in 4 of 32, and the other direction's by 0.02 eV on average (1% of the mean value), and by over 0.1 eV in 3 of 32. In tests, mostly of metals' grain boundaries, a new search in a cell of about twice the area changed the easiest direction's value by 0.15 eV on average (8% of the mean value), and by over 0.1 eV in 7 of 12, and the other direction's by 0.13 eV on average (6% of the mean value), and by over 0.1 eV in 3 of 11. One ordered boundary or interface at 0 K isn't a real one, which is more disordered and has many routes.", "lab_check": "This sort missed its lab check, of activation energies in metals. Differences between guests in one metal were off by 0.41 eV, or 148% of their measured size. Differences between metals' self-diffusion were off by 0.50 eV, or 54% of their measured size. Most guests' measurements are of the triple product, which includes segregation, and were compared with the route's top over the guest in the perfect crystal. The median of three of our higher-energy boundaries stood for a polycrystal. Each was taken in its easiest direction, though a real polycrystal needs the harder ones too.", "clean_boundary": {"method": "r²SCAN", "crystal": "hcp", "sigma": 13, "disorientation_deg": 27.8, "work_of_separation_J_m2": 5.06, "roomiest_hole_radius_A": 1.99, "roomiest_hole_radius_in_the_bulk_A": 1.89, "repeat_in_coincidence_cells": 1, "found_by": "A search of 13,219 trials on interatomic potentials, ranked by the learned PET-MAD, varied the grains' slide, the boundary's number of atoms and its repeat, at the crystal's composition. r²SCAN relaxed the lowest candidates, and this is the lowest of those that ended soundly, or the simplest that ties with it."}, "in_the_perfect_crystal": [{"defect": "Ni on a site", "searched": {"PET-MAD": {"starts": 5, "forms": 1}, "r²SCAN": {"forms": 1}}, "forms": [{"form": "A", "Ni": {"neighbours_A": {"Ru": [2.63, 2.63, 2.63, 2.63, 2.63, 2.63, 2.69, 2.69, 2.69, 2.69, 2.7, 2.7]}, "next_atom_beyond_those_A": 3.78, "Voronoi_volume_A3": 13.3, "from_the_nearest_Ru_site_A": 0.0, "Bader_charge_e": 0.01, "moment_muB": -0.0}, "over_the_lowest_form_eV": {"r²SCAN": 0.0}}], "lowest_form_over_the_lowest_state_of_Ni_here_eV": {"r²SCAN": 0.0, "PBEsol": 0.0, "RPBE": 0.0}}, {"defect": "Ni in place of Ru, with one Ru vacancy", "searched": {"PET-MAD": {"starts": 40, "forms": 11, "paths": 31}, "r²SCAN": {"forms": 9, "paths": 3, "further_tops_looked_at": 2}}, "forms": [{"form": "A", "Ni": {"neighbours_A": {"Ru": [2.62, 2.62, 2.62, 2.63, 2.63, 2.66, 2.66, 2.68, 2.68, 2.69, 2.69]}, "next_atom_beyond_those_A": 3.76, "Voronoi_volume_A3": 14.2, "from_the_nearest_Ru_site_A": 0.01, "Bader_charge_e": 0.01, "moment_muB": 0.0}, "emptiest_Ru_site_before_it_was_emptied": {"neighbours_A": {"Ru": [2.64, 2.64, 2.64, 2.64, 2.64, 2.64, 2.7, 2.7, 2.7, 2.7, 2.7, 2.7]}, "next_atom_beyond_those_A": 3.78, "Voronoi_volume_A3": 13.5}, "nearest_atom_to_that_site_now_A": 2.59, "Ni_to_that_A": 2.65, "over_the_lowest_form_eV": {"r²SCAN": 0.0}}, {"form": "B", "Ni": {"neighbours_A": {"Ru": [2.62, 2.62, 2.62, 2.62, 2.63, 2.63, 2.68, 2.68, 2.69, 2.69, 2.72]}, "next_atom_beyond_those_A": 3.77, "Voronoi_volume_A3": 14.2, "from_the_nearest_Ru_site_A": 0.01, "Bader_charge_e": -0.0, "moment_muB": 0.0}, "emptiest_Ru_site_before_it_was_emptied": {"neighbours_A": {"Ru": [2.64, 2.64, 2.64, 2.64, 2.64, 2.64, 2.7, 2.7, 2.7, 2.7, 2.7, 2.7]}, "next_atom_beyond_those_A": 3.78, "Voronoi_volume_A3": 13.5}, "nearest_atom_to_that_site_now_A": 2.61, "Ni_to_that_A": 2.72, "over_the_lowest_form_eV": {"r²SCAN": 0.0}}, {"form": "C", "Ni": {"neighbours_A": {"Ru": [2.63, 2.63, 2.63, 2.63, 2.63, 2.63, 2.69, 2.69, 2.69, 2.69, 2.7, 2.7]}, "next_atom_beyond_those_A": 3.78, "Voronoi_volume_A3": 13.3, "from_the_nearest_Ru_site_A": 0.0, "Bader_charge_e": 0.02, "moment_muB": 0.0}, "emptiest_Ru_site_before_it_was_emptied": {"neighbours_A": {"Ru": [2.64, 2.64, 2.64, 2.64, 2.64, 2.64, 2.7, 2.7, 2.7, 2.7, 2.7, 2.7]}, "next_atom_beyond_those_A": 3.78, "Voronoi_volume_A3": 13.5}, "nearest_atom_to_that_site_now_A": 2.61, "Ni_to_that_A": 4.69, "over_the_lowest_form_eV": {"r²SCAN": 0.07}}], "lowest_form_over_the_lowest_state_of_Ni_here_eV": {"r²SCAN": 2.73, "PBEsol": 2.95, "RPBE": 2.56}, "main_hops": [{"hop": 1, "between_forms": ["B", "B"], "atoms_that_move_A": [["Ni", 2.73]], "Ni_at_the_top": {"neighbours_A": {"Ru": [2.33, 2.41, 2.41, 2.53, 2.8, 2.8, 2.8, 2.8]}, "next_atom_beyond_those_A": 3.47, "Voronoi_volume_A3": 16.4, "Bader_charge_e": 0.1, "moment_muB": -0.0}, "top_over_its_two_ends_eV": {"r²SCAN": [1.58, 1.58]}, "top_over_the_lowest_form_eV": {"r²SCAN": 1.58}}, {"hop": 2, "between_forms": ["B", "B"], "atoms_that_move_A": [["Ru", 2.66]], "Ru_at_the_top": {"neighbours_A": {"Ni": [2.38], "Ru": [2.45, 2.45, 2.56, 2.76, 2.76, 2.76, 2.77]}, "next_atom_beyond_those_A": 3.42, "Voronoi_volume_A3": 16.6, "Bader_charge_e": 0.07, "moment_muB": 0.35}, "top_over_its_two_ends_eV": {"r²SCAN": [2.06, 2.06]}, "top_over_the_lowest_form_eV": {"r²SCAN": 2.06}}, {"hop": 3, "between_forms": ["A", "B"], "atoms_that_move_A": [["Ru", 2.56]], "Ru_at_the_top": {"neighbours_A": {"Ru": [2.42, 2.46, 2.49], "Ni": [2.44]}, "next_atom_beyond_those_A": 2.86, "Voronoi_volume_A3": 17.2, "Bader_charge_e": 0.09, "moment_muB": 0.92}, "top_over_its_two_ends_eV": {"r²SCAN": [2.08, 2.08]}, "top_over_the_lowest_form_eV": {"r²SCAN": 2.08}}], "lowest_route_in_any_direction": {"hops_in_a_repeat": 5, "repeat_A": 2.7, "highest_hop": 3, "migration_barrier_eV": {"r²SCAN": 2.08, "PBEsol": 2.16, "RPBE": 1.96}}}, {"defect": "Ni as an interstitial, or on a site beside an interstitial Ru atom", "not_calculated": "The learned potential put this defect's forms, and any routes that it found, over 1 eV above another's."}], "at_the_boundary": [{"defect": "Ni on a site", "searched": {"PET-MAD": {"starts": 29, "forms": 13}, "r²SCAN": {"forms": 3}}, "forms": [{"form": "A", "Ni": {"height_A": 0.62, "neighbours_A": {"Ru": [2.38, 2.48, 2.49, 2.54, 2.54, 2.56, 2.58, 2.58, 2.62]}, "next_atom_beyond_those_A": 3.33, "Voronoi_volume_A3": 13.2, "from_the_nearest_Ru_site_A": 0.22, "Bader_charge_e": -0.01, "moment_muB": 0.0}, "over_the_lowest_form_eV": {"r²SCAN": 0.0}}], "lowest_form_over_the_lowest_state_of_Ni_here_eV": {"r²SCAN": 0.0, "PBEsol": 0.0, "RPBE": 0.0}}, {"defect": "Ni in place of Ru, with one Ru vacancy", "searched": {"PET-MAD": {"starts": 292, "forms": 279, "paths": 585}, "r²SCAN": {"forms": 17, "paths": 14, "further_tops_looked_at": 8}}, "forms": [{"form": "A", "Ni": {"height_A": 0.63, "neighbours_A": {"Ru": [2.36, 2.43, 2.47, 2.51, 2.51, 2.53, 2.54, 2.54, 2.59]}, "next_atom_beyond_those_A": 3.34, "Voronoi_volume_A3": 12.8, "from_the_nearest_Ru_site_A": 0.22, "Bader_charge_e": -0.02, "moment_muB": -0.0}, "emptiest_Ru_site_before_it_was_emptied": {"height_A": 0.56, "neighbours_A": {"Ru": [2.4, 2.46, 2.55, 2.61, 2.61, 2.64, 2.64, 2.64, 2.83, 3.13, 3.13]}, "next_atom_beyond_those_A": 3.53, "Voronoi_volume_A3": 13.9}, "nearest_atom_to_that_site_now_A": 2.15, "Ni_to_that_A": 4.27, "over_the_lowest_form_eV": {"r²SCAN": 0.0}}, {"form": "B", "Ni": {"height_A": 1.98, "neighbours_A": {"Ru": [2.47, 2.54, 2.56, 2.57, 2.58, 2.62, 2.62, 2.62, 2.7, 2.76]}, "next_atom_beyond_those_A": 3.6, "Voronoi_volume_A3": 14.1, "from_the_nearest_Ru_site_A": 0.09, "Bader_charge_e": -0.02, "moment_muB": 0.0}, "emptiest_Ru_site_before_it_was_emptied": {"height_A": 0.56, "neighbours_A": {"Ru": [2.4, 2.46, 2.55, 2.61, 2.61, 2.64, 2.64, 2.64, 2.83, 3.13, 3.13]}, "next_atom_beyond_those_A": 3.53, "Voronoi_volume_A3": 13.9}, "nearest_atom_to_that_site_now_A": 2.15, "Ni_to_that_A": 2.62, "over_the_lowest_form_eV": {"r²SCAN": 0.62}}, {"form": "C", "Ni": {"height_A": 2.21, "neighbours_A": {"Ru": [2.59, 2.61, 2.63, 2.63, 2.63, 2.63, 2.69, 2.69, 2.7, 2.76, 2.82, 2.97]}, "next_atom_beyond_those_A": 3.7, "Voronoi_volume_A3": 13.8, "from_the_nearest_Ru_site_A": 0.01, "Bader_charge_e": 0.03, "moment_muB": 0.0}, "emptiest_Ru_site_before_it_was_emptied": {"height_A": 0.56, "neighbours_A": {"Ru": [2.4, 2.46, 2.55, 2.61, 2.61, 2.64, 2.64, 2.64, 2.83, 3.13, 3.13]}, "next_atom_beyond_those_A": 3.53, "Voronoi_volume_A3": 13.9}, "nearest_atom_to_that_site_now_A": 2.16, "Ni_to_that_A": 3.95, "over_the_lowest_form_eV": {"r²SCAN": 0.89}}, {"form": "D", "Ni": {"height_A": 1.61, "neighbours_A": {"Ru": [2.57, 2.65, 2.65, 2.65, 2.65, 2.66, 2.66, 2.71, 2.72, 2.75, 3.09]}, "next_atom_beyond_those_A": 3.69, "Voronoi_volume_A3": 15.2, "from_the_nearest_Ru_site_A": 0.22, "Bader_charge_e": 0.03, "moment_muB": 0.0}, "emptiest_Ru_site_before_it_was_emptied": {"height_A": 0.56, "neighbours_A": {"Ru": [2.4, 2.46, 2.55, 2.61, 2.61, 2.64, 2.64, 2.64, 2.83, 3.13, 3.13]}, "next_atom_beyond_those_A": 3.53, "Voronoi_volume_A3": 13.9}, "nearest_atom_to_that_site_now_A": 2.19, "Ni_to_that_A": 2.19, "over_the_lowest_form_eV": {"r²SCAN": 0.94}}, {"form": "E", "Ni": {"height_A": 2.18, "neighbours_A": {"Ru": [2.63, 2.64, 2.64, 2.64, 2.64, 2.71, 2.8, 2.88, 2.93, 2.94, 3.03]}, "next_atom_beyond_those_A": 3.65, "Voronoi_volume_A3": 16.5, "from_the_nearest_Ru_site_A": 0.15, "Bader_charge_e": 0.05, "moment_muB": -0.0}, "emptiest_Ru_site_before_it_was_emptied": {"height_A": 1.82, "neighbours_A": {"Ru": [2.4, 2.58, 2.59, 2.59, 2.61, 2.62, 2.69, 2.69, 2.72, 2.72, 2.82]}, "next_atom_beyond_those_A": 3.49, "Voronoi_volume_A3": 13.3}, "nearest_atom_to_that_site_now_A": 2.17, "Ni_to_that_A": 2.47, "over_the_lowest_form_eV": {"r²SCAN": 1.03}}, {"form": "F", "Ni": {"height_A": 0.39, "neighbours_A": {"Ru": [2.5, 2.6, 2.6, 2.62, 2.62, 2.64, 2.64, 2.64, 3.04, 3.05]}, "next_atom_beyond_those_A": 3.62, "Voronoi_volume_A3": 15.7, "from_the_nearest_Ru_site_A": 0.18, "Bader_charge_e": 0.03, "moment_muB": -0.0}, "emptiest_Ru_site_before_it_was_emptied": {"height_A": 1.82, "neighbours_A": {"Ru": [2.4, 2.58, 2.59, 2.59, 2.61, 2.62, 2.69, 2.69, 2.72, 2.72, 2.82]}, "next_atom_beyond_those_A": 3.49, "Voronoi_volume_A3": 13.3}, "nearest_atom_to_that_site_now_A": 2.23, "Ni_to_that_A": 2.23, "over_the_lowest_form_eV": {"r²SCAN": 1.11}}], "lowest_form_over_the_lowest_state_of_Ni_here_eV": {"r²SCAN": 1.13, "PBEsol": 1.24, "RPBE": 1.09}, "main_hops": [{"hop": 1, "between_forms": ["A", "one that isn't listed"], "atoms_that_move_A": [["Ru", 2.72], ["Ru", 2.2]], "Ru_at_the_top": {"height_A": 0.4, "neighbours_A": {"Ru": [2.39, 2.41, 2.47, 2.48, 2.68, 2.68, 2.7, 2.88]}, "next_atom_beyond_those_A": 3.12, "Voronoi_volume_A3": 14.7, "Bader_charge_e": -0.01, "moment_muB": 0.5}, "top_over_the_lowest_form_eV": {"r²SCAN": 1.49}}, {"hop": 2, "between_forms": ["one that isn't listed", "B"], "atoms_that_move_A": [["Ru", 1.71]], "Ru_at_the_top": {"height_A": 0.08, "neighbours_A": {"Ni": [2.34], "Ru": [2.42, 2.47, 2.51]}, "next_atom_beyond_those_A": 2.79, "Voronoi_volume_A3": 16.1, "Bader_charge_e": 0.03, "moment_muB": 0.0}, "top_over_the_lowest_form_eV": {"r²SCAN": 1.52}}, {"hop": 3, "between_forms": ["A", "B"], "atoms_that_move_A": [["Ni", 2.54], ["Ru", 2.34]], "Ni_at_the_top": {"height_A": 1.22, "neighbours_A": {"Ru": [2.33, 2.37, 2.52, 2.55, 2.55, 2.75, 2.91]}, "next_atom_beyond_those_A": 3.12, "Voronoi_volume_A3": 15.7, "Bader_charge_e": 0.05, "moment_muB": -0.0}, "top_over_its_two_ends_eV": {"r²SCAN": [1.53, 0.91]}, "top_over_the_lowest_form_eV": {"r²SCAN": 1.53}}, {"hop": 4, "between_forms": ["D", "F"], "atoms_that_move_A": [["Ni", 2.03]], "Ni_at_the_top": {"height_A": 0.49, "neighbours_A": {"Ru": [2.45, 2.56, 2.56, 2.63, 2.63, 2.72, 2.79]}, "next_atom_beyond_those_A": 3.24, "Voronoi_volume_A3": 16.6, "Bader_charge_e": 0.1, "moment_muB": 0.49}, "top_over_its_two_ends_eV": {"r²SCAN": [0.65, 0.48]}, "top_over_the_lowest_form_eV": {"r²SCAN": 1.59}}, {"hop": 5, "between_forms": ["one that isn't listed", "one that isn't listed"], "atoms_that_move_A": [["Ru", 2.76]], "Ru_at_the_top": {"height_A": 0.48, "neighbours_A": {"Ru": [2.41, 2.45, 2.49, 2.49, 2.64, 2.64, 2.7, 3.09, 3.1, 3.12]}, "next_atom_beyond_those_A": 3.72, "Voronoi_volume_A3": 16.0, "Bader_charge_e": -0.0, "moment_muB": -0.0}, "top_over_the_lowest_form_eV": {"r²SCAN": 2.08}}, {"hop": 6, "between_forms": ["C", "E"], "atoms_that_move_A": [["Ru", 1.94]], "Ru_at_the_top": {"height_A": 0.54, "neighbours_A": {"Ru": [2.49, 2.57, 2.57, 2.7, 2.7, 2.73], "Ni": [2.7]}, "next_atom_beyond_those_A": 3.26, "Voronoi_volume_A3": 16.8, "Bader_charge_e": 0.06, "moment_muB": 1.01}, "top_over_its_two_ends_eV": {"r²SCAN": [1.2, 1.07]}, "top_over_the_lowest_form_eV": {"r²SCAN": 2.1}}], "lowest_route_along_[0001]": {"hops_in_a_repeat": 8, "repeat_A": {"[0001]": 4.26, "[5-720]": 0.0}, "highest_hop": 3, "migration_barrier_eV": {"r²SCAN": 1.53, "PBEsol": 1.59, "RPBE": 1.41}}, "lowest_route_along_[5-720]": {"hops_in_a_repeat": 34, "repeat_A": {"[0001]": 0.0, "[5-720]": 9.75}, "highest_hop": 6, "migration_barrier_eV": {"r²SCAN": 2.1, "PBEsol": 2.16, "RPBE": 1.88}}}, {"defect": "Ni as an interstitial, or on a site beside an interstitial Ru atom", "searched": {"PET-MAD": {"starts": 164, "forms": 39, "paths": 383}, "r²SCAN": {"forms": 12, "paths": 15, "further_tops_looked_at": 18}}, "forms": [{"form": "A", "Ni": {"height_A": 0.59, "neighbours_A": {"Ru": [2.15, 2.28, 2.36, 2.49, 2.5, 2.5, 2.53, 2.53, 2.7]}, "next_atom_beyond_those_A": 3.31, "Voronoi_volume_A3": 11.5, "from_the_nearest_Ru_site_A": 1.67, "Bader_charge_e": -0.08, "moment_muB": 0.0}, "over_the_lowest_form_eV": {"r²SCAN": 0.0}}, {"form": "B", "Ni": {"height_A": 1.01, "neighbours_A": {"Ru": [2.35, 2.45, 2.47, 2.71, 2.73, 2.76, 2.77, 2.8, 2.82, 2.86, 3.01]}, "next_atom_beyond_those_A": 3.36, "Voronoi_volume_A3": 14.5, "from_the_nearest_Ru_site_A": 0.32, "Bader_charge_e": 0.02, "moment_muB": 0.0}, "Ru_atom_farthest_off_a_site": {"height_A": 0.52, "neighbours_A": {"Ru": [2.21, 2.37, 2.4, 2.51, 2.62, 2.64, 2.82], "Ni": [2.35]}, "next_atom_beyond_those_A": 2.9, "Voronoi_volume_A3": 12.5, "from_the_nearest_Ru_site_A": 1.62}, "Ni_to_that_A": 2.35, "host_atoms_well_off_their_sites": 1, "over_the_lowest_form_eV": {"r²SCAN": 1.13}}, {"form": "C", "Ni": {"height_A": 0.69, "neighbours_A": {"Ru": [2.17, 2.2, 2.22, 2.4, 2.52]}, "next_atom_beyond_those_A": 2.74, "Voronoi_volume_A3": 12.6, "from_the_nearest_Ru_site_A": 1.45, "Bader_charge_e": -0.05, "moment_muB": 0.0}, "host_atoms_well_off_their_sites": 1, "over_the_lowest_form_eV": {"r²SCAN": 1.27}}], "lowest_form_over_the_lowest_state_of_Ni_here_eV": {"r²SCAN": 1.25, "PBEsol": 1.32, "RPBE": 1.22}, "main_hops": [{"hop": 1, "between_forms": ["A", "B"], "atoms_that_move_A": [["Ni", 2.3], ["Ru", 1.99]], "Ni_at_the_top": {"height_A": 0.68, "neighbours_A": {"Ru": [2.27, 2.3, 2.33, 2.38, 2.6, 2.61, 2.79]}, "next_atom_beyond_those_A": 2.94, "Voronoi_volume_A3": 13.7, "Bader_charge_e": 0.01, "moment_muB": 0.0}, "top_over_its_two_ends_eV": {"r²SCAN": [1.51, 0.38]}, "top_over_the_lowest_form_eV": {"r²SCAN": 1.51}}, {"hop": 2, "between_forms": ["B", "B"], "atoms_that_move_A": [["Ru", 2.18], ["Ru", 2.18]], "Ru_at_the_top": {"height_A": 0.55, "neighbours_A": {"Ru": [2.22, 2.38, 2.39, 2.45, 2.57, 2.73, 2.86], "Ni": [2.38]}, "next_atom_beyond_those_A": 2.9, "Voronoi_volume_A3": 12.5, "Bader_charge_e": -0.04, "moment_muB": 0.0}, "top_over_its_two_ends_eV": {"r²SCAN": [0.58, 0.58]}, "top_over_the_lowest_form_eV": {"r²SCAN": 1.71}}, {"hop": 3, "between_forms": ["one that isn't listed", "one that isn't listed"], "atoms_that_move_A": [["Ru", 1.69], ["Ni", 1.68], ["Ru", 0.85]], "Ni_at_the_top": {"height_A": 1.51, "neighbours_A": {"Ru": [2.26, 2.29, 2.36, 2.43, 2.49, 2.54, 2.61]}, "next_atom_beyond_those_A": 3.13, "Voronoi_volume_A3": 13.2, "Bader_charge_e": -0.04, "moment_muB": 0.0}, "top_over_the_lowest_form_eV": {"r²SCAN": 1.87}}, {"hop": 4, "between_forms": ["A", "C"], "atoms_that_move_A": [["Ni", 2.08], ["Ru", 1.13]], "Ni_at_the_top": {"height_A": 0.04, "neighbours_A": {"Ru": [2.11, 2.26, 2.29, 2.49, 2.55, 2.7, 2.72]}, "next_atom_beyond_those_A": 2.84, "Voronoi_volume_A3": 12.8, "Bader_charge_e": -0.03, "moment_muB": 0.0}, "top_over_its_two_ends_eV": {"r²SCAN": [1.9, 0.63]}, "top_over_the_lowest_form_eV": {"r²SCAN": 1.9}}, {"hop": 5, "between_forms": ["one that isn't listed", "one that isn't listed"], "atoms_that_move_A": [["Ru", 2.51], ["Ru", 2.37]], "Ru_at_the_top": {"height_A": 0.64, "neighbours_A": {"Ru": [2.35, 2.37, 2.4, 2.5, 2.62, 2.82, 2.93], "Ni": [2.81]}, "next_atom_beyond_those_A": 3.09, "Voronoi_volume_A3": 15.3, "Bader_charge_e": 0.06, "moment_muB": 0.0}, "top_over_the_lowest_form_eV": {"r²SCAN": 1.91}}], "lowest_route_along_[0001]": {"hops_in_a_repeat": 3, "repeat_A": {"[0001]": 4.26, "[5-720]": 0.0}, "highest_hop": 2, "migration_barrier_eV": {"r²SCAN": 1.71, "PBEsol": 1.82, "RPBE": 1.52}}, "lowest_route_along_[5-720]": {"hops_in_a_repeat": 14, "repeat_A": {"[0001]": 0.0, "[5-720]": 9.75}, "highest_hop": 5, "migration_barrier_eV": {"r²SCAN": 1.91, "PBEsol": 2.15, "RPBE": 1.76}}}], "result": {"in the perfect crystal": {"carried_in_r²SCAN_by": "Ni in place of Ru, with one Ru vacancy", "activation_energy_eV": {"r²SCAN": 4.82, "PBEsol": 5.11, "RPBE": 4.52}}, "along [0001]": {"carried_in_r²SCAN_by": "Ni in place of Ru, with one Ru vacancy", "activation_energy_eV": {"r²SCAN": 2.66, "PBEsol": 2.83, "RPBE": 2.5}}, "along [5-720]": {"carried_in_r²SCAN_by": "Ni as an interstitial, or on a site beside an interstitial Ru atom", "activation_energy_eV": {"r²SCAN": 3.16, "PBEsol": 3.4, "RPBE": 2.97}}, "segregation_energy_eV_negative_if_bound": {"r²SCAN": -0.62, "PBEsol": -0.66, "RPBE": -0.55}, "easiest_top_over_the_lowest_state_in_the_perfect_crystal_eV": {"r²SCAN": 2.03, "PBEsol": 2.17, "RPBE": 1.96}, "easiest_direction_less_the_perfect_crystal_eV": {"r²SCAN": -2.16, "PBEsol": -2.28, "RPBE": -2.02}, "agreement": "The methods agree on the sign. In r²SCAN, PBEsol and RPBE the activation energy is lower along the boundary. They span 0.26 eV, or 11% of the largest.", "with_the_segregation_energy_counted": {"about": "That difference plus the segregation energy is the change in the activation energy of the flux of Ni, while it's dilute and in equilibrium with the perfect crystal. A strongly bound one soon fills its sites, and then gains less.", "easiest_direction_less_the_perfect_crystal_eV": {"r²SCAN": -2.78, "PBEsol": -2.94, "RPBE": -2.56}, "agreement": "The methods agree on the sign. In r²SCAN, PBEsol and RPBE that flux has a lower activation energy along the boundary. They span 0.38 eV, or 13% of the largest."}, "log10_rates": {"about": "The common logarithm of (kT/h) exp(−E/kT), per second, with that activation energy as E. The prefactor is assumed, and entropies and correlation are left out, so it may be off by a few powers of ten.", "at_100_C": {"easiest direction": {"r²SCAN": -23.0, "PBEsol": -25.3, "RPBE": -20.9, "spread": 4.4}, "perfect crystal": {"r²SCAN": -52.2, "PBEsol": -56.1, "RPBE": -48.2, "spread": 7.9}}, "at_400_C": {"easiest direction": {"r²SCAN": -6.8, "PBEsol": -8.0, "RPBE": -5.6, "spread": 2.4}, "perfect crystal": {"r²SCAN": -22.9, "PBEsol": -25.1, "RPBE": -20.7, "spread": 4.4}}}}, "structures": {"of": "Ni in place of Ru, with one Ru vacancy, at the boundary, relaxed in r²SCAN", "cell_A": [[8.5247, 0.0, 0.0], [4.2623, 9.7498, 0.0], [0.0, 0.0, 23.9904]], "boundary_at_z_A": 12.0, "symbols": "Ru Ru Ru Ru Ru Ru Ru Ru Ru Ru Ru Ru Ru Ru Ru Ru Ru Ru Ru Ru Ru Ru Ru Ru Ru Ru Ru Ru Ru Ru Ru Ru Ru Ru Ru Ru Ru Ru Ru Ru Ru Ru Ru Ru Ru Ru Ru Ru Ru Ru Ru Ru Ru Ru Ru Ru Ru Ru Ru Ru Ru Ru Ru Ru Ru Ru Ru Ru Ru Ru Ru Ru Ru Ru Ru Ru Ru Ru Ru Ru Ru Ru Ru Ru Ru Ru Ru Ru Ru Ru Ru Ru Ru Ru Ru Ru Ru Ru Ru Ru Ru Ru Ru Ru Ru Ru Ru Ru Ru Ru Ru Ru Ru Ru Ru Ru Ru Ru Ru Ru Ru Ru Ru Ru Ru Ru Ru Ru Ru Ru Ru Ru Ru Ru Ru Ru Ru Ru Ru Ru Ru Ru Ni", "lowest_form_A": [[3.2, 2.25, 0.56], [1.07, 8.08, 0.67], [3.2, 9.56, 0.87], [1.07, 5.43, 0.98], [3.2, 6.9, 1.82], [1.07, 2.8, 1.96], [1.07, 7.67, 22.03], [3.2, 2.03, 22.17], [1.07, 0.56, 23.01], [3.2, 4.69, 23.12], [1.07, 3.2, 23.32], [3.2, 7.13, 23.43], [7.46, 2.25, 0.56], [5.33, 8.08, 0.67], [7.46, 9.56, 0.87], [5.33, 5.43, 0.98], [7.46, 6.9, 1.82], [5.33, 2.8, 1.96], [5.33, 7.67, 22.03], [7.46, 2.03, 22.17], [5.33, 0.56, 23.01], [7.46, 4.69, 23.12], [5.33, 3.2, 23.32], [7.46, 7.13, 23.43], [3.2, 4.31, 2.24], [1.07, 0.18, 2.5], [3.2, 1.63, 3.05], [1.07, 7.26, 3.26], [3.2, 8.78, 3.6], [1.07, 4.66, 3.77], [3.2, 6.13, 4.34], [1.07, 2.02, 4.56], [3.2, 3.52, 4.91], [1.07, 9.16, 5.11], [3.2, 0.89, 5.65], [1.07, 6.51, 5.86], [3.2, 8.03, 6.21], [1.07, 3.9, 6.43], [3.2, 5.38, 6.96], [1.07, 1.27, 7.19], [3.2, 2.77, 7.51], [1.07, 8.44, 7.73], [3.2, 0.15, 8.29], [1.07, 5.73, 8.47], [3.2, 7.27, 8.79], [1.07, 3.16, 9.05], [3.21, 4.6, 9.59], [1.07, 0.48, 9.81], [3.24, 2.02, 10.15], [1.07, 7.61, 10.18], [3.2, 9.09, 11.07], [1.07, 4.94, 11.28], [3.22, 6.48, 11.34], [1.07, 7.51, 12.54], [3.22, 1.74, 12.53], [1.07, 0.27, 12.82], [3.2, 4.39, 13.01], [1.07, 2.92, 13.67], [3.2, 7.01, 13.94], [1.07, 5.48, 14.19], [3.2, 9.61, 14.44], [1.07, 8.17, 15.0], [3.2, 2.51, 15.13], [1.07, 1.02, 15.49], [3.2, 5.1, 15.7], [1.07, 3.62, 16.24], [3.2, 7.74, 16.49], [1.07, 6.23, 16.83], [3.2, 0.61, 17.02], [1.07, 8.86, 17.58], [3.2, 3.22, 17.75], [1.07, 1.72, 18.13], [3.2, 5.83, 18.35], [1.07, 4.34, 18.88], [3.2, 8.46, 19.11], [1.07, 6.96, 19.44], [3.2, 1.31, 19.64], [1.07, 9.58, 20.23], [3.2, 3.93, 20.38], [1.07, 2.43, 20.73], [3.2, 6.53, 20.93], [1.07, 5.07, 21.49], [3.2, 9.19, 21.76], [7.46, 4.31, 2.24], [5.33, 0.18, 2.5], [7.46, 1.63, 3.05], [5.33, 7.26, 3.26], [7.46, 8.77, 3.6], [5.33, 4.66, 3.78], [7.46, 6.13, 4.34], [5.33, 2.02, 4.56], [7.46, 3.52, 4.91], [5.33, 9.16, 5.11], [7.46, 0.89, 5.66], [5.33, 6.51, 5.85], [7.46, 8.03, 6.21], [5.33, 3.89, 6.46], [7.46, 5.38, 6.96], [5.33, 1.27, 7.19], [7.46, 2.77, 7.51], [5.33, 8.43, 7.71], [7.46, 0.15, 8.29], [5.33, 5.73, 8.47], [7.46, 7.27, 8.79], [5.33, 3.15, 9.08], [7.45, 4.6, 9.6], [5.33, 0.48, 9.85], [7.42, 2.02, 10.15], [5.33, 7.63, 10.18], [7.46, 9.09, 11.07], [5.33, 4.85, 11.32], [7.44, 6.48, 11.34], [5.33, 7.54, 12.54], [7.44, 1.73, 12.53], [5.33, 0.24, 12.81], [7.46, 4.38, 13.0], [5.33, 2.93, 13.56], [7.46, 7.01, 13.94], [5.33, 5.48, 14.18], [7.46, 9.61, 14.44], [5.33, 8.16, 15.02], [7.46, 2.51, 15.13], [5.33, 1.01, 15.48], [7.46, 5.1, 15.7], [5.33, 3.61, 16.19], [7.46, 7.74, 16.49], [5.33, 6.23, 16.84], [7.46, 0.61, 17.02], [5.33, 8.86, 17.59], [7.46, 3.22, 17.75], [5.33, 1.72, 18.12], [7.46, 5.83, 18.35], [5.33, 4.34, 18.87], [7.46, 8.46, 19.11], [5.33, 6.96, 19.44], [7.46, 1.31, 19.64], [5.33, 9.58, 20.23], [7.46, 3.93, 20.38], [5.33, 2.43, 20.73], [7.46, 6.53, 20.93], [5.33, 5.07, 21.49], [7.46, 9.19, 21.76], [1.07, 2.41, 11.36]], "top_of_the_easiest_route_A": [[3.2, 2.25, 0.56], [1.07, 8.08, 0.67], [3.2, 9.56, 0.87], [1.07, 5.43, 0.98], [3.2, 6.9, 1.82], [1.07, 2.8, 1.96], [1.07, 7.67, 22.03], [3.2, 2.03, 22.17], [1.07, 0.56, 23.01], [3.2, 4.69, 23.12], [1.07, 3.2, 23.32], [3.2, 7.13, 23.43], [7.46, 2.25, 0.56], [5.33, 8.08, 0.67], [7.46, 9.56, 0.87], [5.33, 5.43, 0.98], [7.46, 6.9, 1.82], [5.33, 2.8, 1.96], [5.33, 7.67, 22.03], [7.46, 2.03, 22.17], [5.33, 0.56, 23.01], [7.46, 4.69, 23.12], [5.33, 3.2, 23.32], [7.46, 7.13, 23.43], [3.2, 4.31, 2.23], [1.07, 0.18, 2.5], [3.2, 1.64, 3.05], [1.06, 7.28, 3.25], [3.2, 8.78, 3.59], [1.07, 4.68, 3.76], [3.2, 6.15, 4.34], [1.06, 2.04, 4.56], [3.19, 3.54, 4.92], [1.07, 9.18, 5.1], [3.2, 0.92, 5.65], [1.06, 6.55, 5.84], [3.2, 8.06, 6.21], [1.06, 3.92, 6.42], [3.2, 5.4, 6.95], [1.08, 1.31, 7.19], [3.2, 2.81, 7.52], [1.08, 8.45, 7.7], [3.2, 0.19, 8.3], [1.06, 5.78, 8.45], [3.2, 7.29, 8.79], [0.99, 3.22, 9.01], [3.18, 4.64, 9.56], [1.07, 0.57, 9.86], [4.87, 2.46, 11.28], [1.06, 7.67, 10.18], [3.22, 9.13, 11.01], [1.09, 4.89, 11.28], [3.18, 6.51, 11.34], [1.08, 7.51, 12.56], [3.18, 1.57, 12.76], [1.02, 0.2, 12.79], [3.22, 4.3, 12.95], [1.04, 2.89, 13.55], [3.2, 6.94, 13.94], [1.06, 5.43, 14.17], [3.2, 9.56, 14.45], [1.08, 8.11, 15.03], [3.19, 2.49, 15.14], [1.06, 0.97, 15.49], [3.2, 5.06, 15.72], [1.07, 3.57, 16.2], [3.2, 7.71, 16.5], [1.07, 6.19, 16.84], [3.2, 0.57, 17.04], [1.07, 8.83, 17.6], [3.19, 3.19, 17.77], [1.07, 1.69, 18.13], [3.2, 5.8, 18.35], [1.07, 4.32, 18.88], [3.2, 8.44, 19.11], [1.07, 6.93, 19.44], [3.2, 1.29, 19.65], [1.07, 9.56, 20.23], [3.2, 3.92, 20.39], [1.07, 2.42, 20.73], [3.2, 6.52, 20.94], [1.07, 5.06, 21.49], [3.2, 9.19, 21.76], [7.46, 4.31, 2.23], [5.33, 0.18, 2.5], [7.46, 1.63, 3.05], [5.33, 7.28, 3.25], [7.46, 8.78, 3.6], [5.33, 4.68, 3.76], [7.46, 6.15, 4.34], [5.33, 2.04, 4.55], [7.46, 3.55, 4.89], [5.33, 9.18, 5.1], [7.46, 0.91, 5.65], [5.33, 6.55, 5.85], [7.46, 8.08, 6.23], [5.33, 3.94, 6.39], [7.46, 5.41, 6.94], [5.31, 1.3, 7.18], [7.44, 2.8, 7.47], [5.33, 8.48, 7.73], [7.47, 0.19, 8.28], [5.33, 5.79, 8.44], [7.47, 7.31, 8.78], [5.38, 3.23, 8.99], [7.47, 4.67, 9.58], [5.37, 0.52, 9.78], [7.44, 2.09, 10.16], [5.34, 7.66, 10.18], [7.45, 9.15, 11.0], [5.35, 5.01, 11.22], [7.48, 6.54, 11.34], [5.33, 7.49, 12.55], [7.44, 1.72, 12.51], [5.35, 0.23, 12.8], [7.46, 4.38, 12.96], [5.39, 2.87, 13.68], [7.46, 6.96, 13.96], [5.33, 5.44, 14.2], [7.46, 9.51, 14.49], [5.32, 8.11, 15.02], [7.47, 2.47, 15.14], [5.34, 0.98, 15.51], [7.46, 5.07, 15.72], [5.32, 3.58, 16.26], [7.46, 7.69, 16.52], [5.33, 6.19, 16.84], [7.46, 0.58, 17.03], [5.33, 8.84, 17.59], [7.47, 3.19, 17.76], [5.33, 1.69, 18.14], [7.46, 5.8, 18.35], [5.33, 4.31, 18.88], [7.46, 8.44, 19.11], [5.33, 6.94, 19.44], [7.46, 1.28, 19.64], [5.33, 9.56, 20.23], [7.46, 3.92, 20.39], [5.33, 2.42, 20.74], [7.46, 6.52, 20.94], [5.33, 5.06, 21.49], [7.46, 9.19, 21.77], [2.41, 2.54, 10.78]]}, "run_times": ["search for forms and paths on the learned potential PET-MAD, 30 runs (95 to 145 atoms): 2 to 3,339 s each on 8 vCPUs (AMD EPYC, AMD EPYC 9755, Intel Xeon).", "search for forms and paths on the learned potential PET-MAD, 4 runs (143 to 145 atoms): 51 to 5,115 s each on 16 vCPUs (AMD EPYC 9755).", "force constants on the learned potential PET-MAD, from which DFT's optimiser starts, 36 runs (143 to 145 atoms): 55 to 276 s each on 8 vCPUs (AMD EPYC 9755).", "r²SCAN relaxations of forms, paths and saddles in the DFT code, 45 runs (143 to 145 atoms): 20 to 456 s each on one H100.", "r²SCAN single point, with a search for lower electronic states, in the DFT code, 29 runs (95 to 145 atoms): 26 to 79 s each on one H100.", "PBEsol stresses of the perfect crystal, for its lattice, in the DFT code (2 atoms): 13 s on 16 vCPUs (AMD EPYC).", "PBEsol single point, with a search for lower electronic states, in the DFT code, 15 runs (95 to 145 atoms): 17 to 32 s each on one H100.", "RPBE stresses of the perfect crystal, for its lattice, in the DFT code (2 atoms): 13 s on 16 vCPUs (AMD EPYC).", "RPBE single point, with a search for lower electronic states, in the DFT code, 15 runs (95 to 145 atoms): 17 to 35 s each on one H100.", "PBEsol single point, with a search for lower electronic states, in the DFT code (144 atoms): 22 s on one H200.", "RPBE single point, with a search for lower electronic states, in the DFT code (144 atoms): 25 s on one H200.", "r²SCAN relaxations of forms, paths and saddles in the DFT code, 12 runs (95 to 96 atoms): 422 to 2,016 s each on 8 vCPUs (AMD EPYC, AMD EPYC 9755, Intel Xeon, Intel Xeon 6975P-C).", "r²SCAN single point, with a search for lower electronic states, in the DFT code (96 atoms): 1,131 s on 8 vCPUs (AMD EPYC 9755).", "PBEsol single point, with a search for lower electronic states, in the DFT code (96 atoms): 238 s on 8 vCPUs (AMD EPYC).", "RPBE single point, with a search for lower electronic states, in the DFT code (96 atoms): 251 s on 8 vCPUs (AMD EPYC)."]}